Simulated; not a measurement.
{"formula": "Na4SiO4", "space_group": "P-1", "property": "effective masses", "method": {"name": "r²SCAN without spin–orbit coupling or phonons, as the bare bands' conductivity masses, averaged over each edge's carriers at 300 K", "program": "The DFT code and BoltzTraP2 26.3.1", "known_error": "We have no test on bands as narrow as its holes', whose masses depend strongly on the functional, and whose real carriers often hop as small polarons, while in our tests the electrons' masses of 12 semiconductors were 8% off HSE06's."}, "notes": ["A carrier's mass is the harmonic mean over directions.", "The distance to the next band is the least at one k-point, among the states within 0.1 eV of the edge.", "A density-of-states mass gives the effective density of states at 300 K, and can lie under the conductivity mass where a band isn't parabolic.", "Coordinates of k are in the reciprocal axes of the conventional cell.", "The remaining notes are on the crystal's structure and ground state.", "The gap in r²SCAN is typically 20 to 30% too narrow, by our tests."], "values": {"electron_mass_mₑ": 0.49, "electron_masses_by_direction_mₑ": {"at 17° from [1−10]": 0.47, "at 3° from [110]": 0.49, "at 17° from the normal to the ab plane": 0.5}, "electron_density_of_states_mass_mₑ": 0.48, "effective_density_of_conduction_states_at_300_K_per_cm3": 8.3e+18, "conduction_bottom_at": "Γ", "distance_to_the_next_conduction_band_eV": 1.8, "hole_mass_mₑ": 18, "hole_masses_by_direction_mₑ": {"at 19° from the normal to the bc plane": 15, "at 13° from [011]": 16, "at 16° from the normal to the ac plane": 28}, "hole_density_of_states_mass_mₑ": 16, "effective_density_of_valence_states_at_300_K_per_cm3": 1.6e+21, "valence_top_at": "zone-boundary point k = (0.5, 0, 0.5)", "distance_to_the_next_valence_band_eV": 0.0}, "structure": {"cell": {"a": 5.554, "b": 5.561, "c": 8.387, "alpha": 71.81, "beta": 80.85, "gamma": 67.52}, "sites": [["Na", "2i", 0.2315, 0.4825, 0.0622], ["Na", "2i", 0.2362, 0.597, 0.67], ["Na", "2i", 0.2566, 0.2357, 0.4814], ["Na", "2i", 0.2665, 0.0457, 0.8901], ["Si", "2i", 0.2242, 0.843, 0.252], ["O", "2i", 0.0419, 0.15, 0.1479], ["O", "2i", 0.0414, 0.6534, 0.3061], ["O", "2i", 0.3537, 0.8466, 0.4129], ["O", "2i", 0.4638, 0.7089, 0.1255]], "relaxed_in": "r²SCAN", "starting_structure": "a calculated one from the Materials Project"}, "ground_state": {"method": "r²SCAN", "program": "dft", "energy_above_hull_meV_per_atom": 0, "magnetic_order": "none"}, "run_times": {"this_property": ["r²SCAN single point with band energies, 5 runs (18 atoms, 48 k-points): from 10 s (bands at 141 k-points) to 17 s (bands at 320 k-points) on 16 vCPUs (AMD EPYC), summing to 62 s.", "BoltzTraP2, band interpolation and Boltzmann transport (18 atoms, 7 bands, 613 irreducible k-points): 14 s on 4 vCPUs (AMD EPYC).", "Together these used 17 vCPU-minutes."]}}